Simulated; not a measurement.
{"formula": "W2Pd3Pt", "space_group": "Pmm2", "property": "relaxed structure and formation energy", "method": {"name": "r²SCAN", "program": "our DFT code", "known_error": "On alloys and other crystals with few anions or none in our tests, it missed measured formation enthalpies by 0.05 eV per atom and volumes by 1.5% on average. Its competing phases and elements may have used any of our builds. Put on one zero, their energies agreed within 0.13 meV per atom in nine of ten, but about one magnetic run in fifty ended in another state."}, "notes": ["A learned potential took the relaxation's first steps, and DFT finished it. No distortion of lower symmetry was looked for, except any that an order of spins or orbitals brings, so the crystal may be unstable against one.", "The values with spin–orbit coupling rest on a further run, with no atom moved. All the others leave it out. In our tests on six compounds, our DFT code and VASP differed by 0.01 eV per atom on average in the coupling's effect on the formation energy.", "The hull is built from a list of measured and predicted phases of these elements, in the same method. Most of those were relaxed by a learned potential and then loosely by DFT, which in a few left the potential's cell as it was.", "In our tests the cohesive energies of 22 transition metals missed by 0.4 eV per atom on average, and a compound carries its elements' errors in proportion.", "The states at the Fermi level are averaged over about 0.1 eV.", "A label such as W1 counts that element's sites, in the structure's order.", "The formation energy is relative to bcc W, fcc Pd (ferromagnetic in r²SCAN, unlike the real metal; the moments lower that metal by about 10 meV per Pd atom) and fcc Pt.", "Our list of phases has no other structure of this formula, so none was compared."], "structure": {"cell": {"a": 2.761, "b": 3.939, "c": 8.224}, "sites": [["W", "1a", 0, 0, 0], ["W", "1d", 0.5, 0.5, 0.499], ["Pd", "1a", 0, 0, 0.3367], ["Pd", "1a", 0, 0, 0.6643], ["Pd", "1d", 0.5, 0.5, 0.8309], ["Pt", "1d", 0.5, 0.5, 0.1619]], "relaxed_in": "r²SCAN", "before_relaxation": {"source": "a calculated one from the Open Quantum Materials Database", "space_group": "Pmm2", "cell": {"a": 2.78, "b": 3.969, "c": 8.282}, "sites": [["W", "1a", 0, 0, 0], ["W", "1d", 0.5, 0.5, 0.4982], ["Pd", "1a", 0, 0, 0.3357], ["Pd", "1a", 0, 0, 0.6635], ["Pd", "1d", 0.5, 0.5, 0.831], ["Pt", "1d", 0.5, 0.5, 0.1616]]}}, "values": {"formation_energy_eV_per_atom": -0.13, "energy_above_hull_meV_per_atom": 21, "cohesive_energy_eV_per_atom": 5.78, "band_gap_eV": 0.0, "states_at_fermi_level_per_eV_per_atom": 0.54, "unenhanced_sommerfeld_coefficient_mJ_per_K2_per_mol_of_atoms": 1.27, "density_g_per_cm3": 16.37, "volume_Å3_per_atom": 14.91, "magnetic_order": "none", "formation_energy_with_spin_orbit_eV_per_atom": -0.115, "band_gap_with_spin_orbit_eV": 0.0, "states_at_fermi_level_with_spin_orbit_per_eV_per_atom": 0.53, "dimensions_of_bonding": 3, "is_polar": true, "nearest_neighbours_Å": {"Pd–Pd": 2.69, "Pd–Pt": 2.72, "W–Pd": 2.73, "W–Pt": 2.75}, "neighbours": {"W1": "4 Pt at 2.75 Å, 6 Pd (1 at 2.76, 1 at 2.77 and 4 at 2.78 Å) and 2 W at 2.76 Å [cuboctahedron]", "W2": "9 Pd (1 at 2.73, 4 at 2.75 and 4 at 2.76 Å), 2 W at 2.76 Å and 1 Pt at 2.77 Å [cuboctahedron]", "Pd1": "3 Pd (1 at 2.69 and 2 at 2.76 Å), 5 W (4 at 2.75 and 1 at 2.77 Å) and 4 Pt at 2.80 Å [cuboctahedron]", "Pd2": "7 Pd (1 at 2.69, 2 at 2.76 and 4 at 2.77 Å) and 5 W at 2.76 Å [cuboctahedron]", "Pd3": "1 Pt at 2.72 Å, 5 W (1 at 2.73 and 4 at 2.78 Å) and 6 Pd (2 at 2.76 and 4 at 2.77 Å) [cuboctahedron]", "Pt": "5 Pd (1 at 2.72 and 4 at 2.80 Å), 5 W (4 at 2.75 and 1 at 2.77 Å) and 2 Pt at 2.76 Å [cuboctahedron]"}, "lowest_mixture_of_other_formulas": [{"formula": "WPdPt", "space_group": "Imm2", "share_of_atoms": 0.5, "formation_energy_eV_per_atom": -0.22, "structure_is_from": "OQMD"}, {"formula": "WPd8", "space_group": "I4/mmm", "share_of_atoms": 0.375, "formation_energy_eV_per_atom": -0.107, "structure_is_from": "Alexandria"}, {"formula": "W", "share_of_atoms": 0.125}], "energy_above_that_mixture_meV_per_atom": 21}, "notes_on_the_results": {"notes": ["No lower state came from starting with parallel or opposed spins."]}, "run_times": {"relaxation_and_ground_state": ["The learned potential PET-MAD, first guess at the structure, which DFT may not use (6 atoms): 12 s on 4 vCPUs (AMD EPYC).", "Our DFT code, r²SCAN single point, 10 runs: from 9 s (6 atoms, 324 k-points, light settings) to 39 s (12 atoms, 216 k-points, spin-polarised, light settings) on 4 vCPUs (AMD EPYC), summing to 2.7 min.", "Our DFT code, r²SCAN single point, 3 runs (12 atoms, spin-polarised, light settings): from 13 s (162 k-points) to 18 s (180 k-points) on 16 vCPUs (AMD EPYC), summing to 46 s.", "Our DFT code, r²SCAN relaxation (6 atoms, 420 k-points, 6 steps): 23 s on 4 vCPUs (AMD EPYC).", "Our DFT code, r²SCAN relaxation (6 atoms, 936 k-points, 4 steps): 12 s on 16 vCPUs (AMD EPYC).", "Our DFT code, r²SCAN single point with band energies (6 atoms, 480 k-points, bands at 422 k-points): 10 s on 16 vCPUs (AMD EPYC).", "Our DFT code, r²SCAN single point with density of states (6 atoms, 216 k-points, 1,728-point k-mesh for the density of states): 17 s on 4 vCPUs (AMD EPYC).", "Our DFT code, r²SCAN+SOC single point with density of states (6 atoms, 216 k-points, 1,728-point k-mesh for the density of states): 26 s on 16 vCPUs (AMD EPYC).", "Together these used 39 vCPU-minutes."]}}